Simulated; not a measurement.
{"formula": "AlSb", "space_group": "F-43m", "property": "sound speeds, the Debye temperature, and rough estimates of the thermal conductivity", "method": {"name": "Christoffel's equation for sound, starting from the crystal as relaxed in vdW-DF-cx", "program": "VASP 6.6.1", "run_in": "vdW-DF-cx", "by_quantity": ["Debye temperature, longitudinal speed of sound, transverse speed of sound: vdW-DF-cx, from the elastic constants"], "in_general": "The elastic constants, from strained cells in the ground state's own method, give the speeds and the Debye temperature. Cahill's model gives the conductivity of a glass, and Slack's formula a rough one for the crystal, with no scattering calculated and the anharmonicity guessed from Poisson's ratio. In our test on 51 measured crystals, with r²SCAN's elastic constants, Slack's was typically off by a factor of 2.6, either way. The ground state's own program gives the stresses. Our own scripts fit the elastic constants to them, and apply the published formulas."}, "values": {"longitudinal_sound_speed_of_a_polycrystal_in_km/s": 4.69, "shear_sound_speed_of_a_polycrystal_in_km/s": 2.63, "Debye_mean_of_the_sound_speeds_in_km/s": 2.9, "highest_sound_speed_in_any_direction_in_km/s": 4.97, "lowest_sound_speed_in_any_direction_in_km/s": 2.17, "acoustic_impedance_of_a_polycrystal_in_MRayl": 19.7, "Debye_temperature_from_the_elastic_constants_in_K": 280, "least_lattice_thermal_conductivity_at_300_K_by_Cahill's_model_in_W/(m_K)": 0.55, "lattice_thermal_conductivity_at_300_K_by_Slack's_formula_in_W/(m_K)": 13.0}, "structure": {"cell": {"a": 6.171}, "sites": [["Al", "4a", 0, 0, 0], ["Sb", "4c", 0.25, 0.25, 0.25]], "relaxed_in": "vdW-DF-cx", "starting_structure": "a measured one from the Crystallography Open Database"}, "notes_on_the_results": {"notes": ["Sound, from the elastic constants by VASP's vdW-DF-cx: in a polycrystal 4.69 km/s lengthwise and 2.63 in shear, from a bulk modulus of 53.9 GPa, a shear modulus of 29.1 GPa and a density of 4.20 g/cm³. Its acoustic impedance is 19.7 MRayl.", "The three waves' speeds in km/s are 4.37, 2.99 and 2.99 along a. Over all directions they range from 2.17 to 4.97.", "Debye temperature: 280 K, from a mean speed of 2.90 km/s, which is over the single crystal's directions and weights the slowest waves most.", "Cahill's model gives 0.55 W/(m K) at 300 K for the conductivity that its lattice would have as a glass, which is roughly the least that it could have.", "Slack's formula gives 13 W/(m K) at 300 K, for 2 atoms in the primitive cell and a Grüneisen parameter of 1.61, which is only guessed from Poisson's ratio, 0.27. No scattering of phonons was calculated."]}, "run_times": {"this_calculation": ["The learned potential PET-OMat, finite-difference Hessian to precondition DFT's relaxation, 2 runs (2 atoms): 9 to 10 s each on 4 vCPUs (AMD EPYC).", "VASP, vdW-DF-cx relaxation in a fixed cell for the elastic constants, 2 runs (2 atoms, 7×7×7 k-mesh, 2 steps): 42 to 43 s each on 16 vCPUs (AMD EPYC).", "Together these used 24 vCPU-minutes."]}}